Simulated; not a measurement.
{"formula": "GeAs2Se4", "space_group": "R-3m", "property": "quasiparticle band gap", "method": {"name": "G₀W₀ from r²SCAN, without phonons or spin–orbit coupling, but for the values that name the coupling", "program": "dft", "known_error": "In our tests on 44 semiconductors without heavy atoms, none an oxide, G₀W₀ from r²SCAN missed the measured band gap by 0.15 eV on average, and was more often too wide."}, "notes": ["For the gap with spin–orbit coupling, each band edge is moved as the coupling moves it in r²SCAN.", "The DFT code gives the quasiparticle levels, and our own scripts extrapolate them in plane waves and k-points and interpolate them onto a denser mesh of k-points.", "Coordinates of k are in the reciprocal axes of the conventional cell."], "values": {"band_gap_eV": 0.8, "gap_type": "indirect", "valence_top_at": "near k = (0.19, 0, 0.83)", "conduction_bottom_at": "zone-boundary point k = (0, 0, 1.5)", "least_direct_gap_eV": 0.86, "least_direct_gap_at": "zone-boundary point k = (0, 0, 1.5)", "numerical_error_eV": 0.06, "quasiparticle_weight_at_valence_top": 0.76, "quasiparticle_weight_at_conduction_bottom": 0.77, "gap_between_the_same_states_in_r²SCAN_eV": 0.65, "gap_between_the_same_states_with_bare_exchange_eV": 4.4, "band_gap_with_spin_orbit_eV": 0.74, "valence_top_with_spin_orbit_at": "near k = (0.21, 0, 1.02)", "least_direct_gap_with_spin_orbit_eV": 0.8}, "structure": {"cell": {"a": 3.82, "c": 37.696}, "sites": [["Ge", "3a", 0, 0, 0], ["As", "6c", 0, 0, 0.4239], ["Se", "6c", 0, 0, 0.1282], ["Se", "6c", 0, 0, 0.2896]], "relaxed_in": "r²SCAN+rVV10", "starting_structure": "a calculated one, made by putting other elements into a structure from the Materials Project or the Crystallography Open Database and relaxing it with the learned potential PET-OMat"}, "ground_state": {"method": "r²SCAN+rVV10", "program": "dft", "energy_above_hull_meV_per_atom": 73, "band_gap_eV": 0.62, "magnetic_order": "none"}, "notes_on_the_results": {"notes": ["G₀W₀ starts from r²SCAN without rVV10, whose gap on this structure is 0.64 eV.", "On 100 k-points, with the screening and the empty bands cut off at 100 eV, G₀W₀'s gap is an unconverged 0.70 eV. Extrapolating the mesh, from 50 and 100 points, changes that by −0.02 eV. Extrapolating the basis, by runs with harder PAW files and cutoffs of up to 260 eV on a coarser mesh, and by a remainder that is fitted to higher cutoffs in small cells, changes it by +0.12 eV. An edge lies between the mesh's points, where the correction is interpolated. The numerical error is about ±0.06 eV, mostly from the basis."]}, "run_times": {"this_property": ["G₀W₀@r²SCAN quasiparticle energies with their ground state, 5 runs (7 atoms): from 6 s (4 k-points, 415 bands, 100 eV screening cutoff) to 42 s (4 k-points, 1,566 bands, 260 eV screening cutoff) on 4 vCPUs (AMD EPYC), summing to 99 s.", "G₀W₀@r²SCAN quasiparticle energies with their ground state (7 atoms, 100 k-points, 415 bands, 100 eV screening cutoff): 40 s on 16 vCPUs (AMD EPYC).", "r²SCAN+rVV10 single point with band energies (7 atoms, 128 k-points, bands at 16 k-points): 9 s on 4 vCPUs (Intel Xeon Platinum 8175M).", "r²SCAN single point (7 atoms, 100 k-points): 4 s on 4 vCPUs (Intel Xeon 6975P-C).", "r²SCAN single point (7 atoms, 256 k-points): 8 s on 4 vCPUs (AMD EPYC).", "r²SCAN single point with band energies, 4 runs (7 atoms, 128 k-points): from 2 s (bands at 2 k-points) to 17 s (bands at 47 k-points) on 4 vCPUs, summing to 42 s.", "r²SCAN+SOC single point with band energies (7 atoms, 98 k-points, with a search for the band edges over many further k-points): 14 s on 4 vCPUs (Intel Xeon 6975P-C).", "r²SCAN+rVV10 single point with band energies (7 atoms, 128 k-points, bands at 2 k-points): 8 s on 4 vCPUs (AMD EPYC).", "Together these used 23 vCPU-minutes."]}}